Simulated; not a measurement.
{"subject": "Segregation of W to the coincidence interface of Cu(111) with C-terminated 3C-SiC(-1-1-1)", "series": ["Guests at the coincidence interface of Cu(111) with C-terminated 3C-SiC(-1-1-1), in which the guest changes", "W at the interfaces of Cu (fcc), in which the other material or the faces that meet changes"], "method": "Plane-wave PAW r²SCAN, at a cutoff of 450 eV, with no spin–orbit coupling, zero-point energy or entropy. The periodic cell has 163 sites and one guest for every 0.72 nm² of the interface, 9.1 Å from its images. Its size is fixed, and its second interface, whose atoms are held, is 14.4 Å away across the Cu. The learned potential PET-MAD proposed forms at the interface from 25 starts. r²SCAN relaxed 7 of those forms, mostly the likeliest to be lowest. The perfect crystal, in a cell of 108 sites, was searched likewise. The starts had the guest both on sites and in holes, and an atom that it replaces goes to the perfect crystal. A guest beside a vacancy wasn't tried, and a large one may lie lower there. Nor was it tried on the sites of the SiC or inside that, where it may lie lower. Relaxations ran to 0.015 eV/Å, looser than the program's default, on 6 k-points with a Gaussian smearing of 0.25 eV. Each energy is a single point on 34 k-points, at a smearing of 0.15 eV, with a search for lower electronic states, extrapolated to no smearing. In those the program solves a few k-points and interpolates to the rest, which isn't its default, and the search's trials take a coarser mesh. The other cells' meshes are about as dense. The other methods are such single points on r²SCAN's lowest structures, scaled to their own volume of Cu: PBEsol (390 eV, lengths × 0.9964) and RPBE (390 eV, lengths × 1.0269). Neighbours are an element's atoms up to 1.25 times as far as its nearest. A segregation energy is a form's energy less that of the guest's lowest form in the perfect crystal, so a negative one means that the interface binds it. Whether the guest would dissolve or precipitate isn't tested.", "known_errors": "In our tests on 6 cases at interfaces, twice the area moved the lowest segregation energy by 0.04 eV on average (8% of the mean size, and at most 0.11 eV), and the change in the work of separation by 0.07 eV on average (8% of the mean size, and at most 0.18 eV). Harder searches on other potentials found a form over 0.05 eV lower, in the bulk or at the interface, in none of 20 random cases, and on the faces in 4 of 20. None of those tests had a compound wire or SiO2. ", "lab_check": "Too few measurements could be compared to pass or fail our segregation energies at interfaces. Against the only one, a loosely measured enthalpy at Al's interface with Al₂O₃, r²SCAN bound the guest too weakly, by 57% of the measured size.", "clean_interface": {"method": "r²SCAN", "surface_cells_of_wire_and_partner": [13, 9], "angle_between_their_shortest_lattice_vectors_deg": 13.9, "wire_strain_percent": 0, "partner_principal_strains_percent": [-1.4, -1.4], "wire_thickness_A": 14.4, "partner_thickness_A": 10.3, "wire_atoms_in_a_full_layer": 13, "wire_atoms_added_at_the_interface": 0, "wires_outer_layers": [{"atoms": 13, "spacing_from_the_partners_first_layer_A": 1.86}], "pairs_across_the_interface": {"Cu-C": {"shortest_A": 1.98, "within_2.5_A": {"pairs_per_nm2": 26.4, "mean_A": 2.25}}, "Cu-Si": {"shortest_A": 2.51, "within_2.92_A": {"pairs_per_nm2": 16.7, "mean_A": 2.69}}}, "work_of_separation_J_m2": 3.07, "work_of_parting_one_layer_within_the_wire_J_m2": 3.39, "found_by": "learned potentials' searches over translations and the number of the wire's atoms, with the lowest forms relaxed in r²SCAN. The orientation and termination were chosen, and the interface was kept sharp."}, "in_the_perfect_crystal": [{"form": "in place of Cu", "r²SCAN": {"site_without_the_guest": {"neighbours": "12 Cu at a mean 2.53 Å", "Voronoi_volume_A3": 11.4}, "guest_to_neighbours_A": {"Cu": [2.57, 2.57, 2.57, 2.57, 2.57, 2.57, 2.57, 2.57, 2.57, 2.57, 2.57, 2.57]}, "guest_Voronoi_volume_A3": 12.0, "largest_move_of_the_host_A": 0.04, "guest_Bader_charge_e": 0.57, "guest_Hirshfeld_moment_muB": 0.0}, "PBEsol": {"guest_Hirshfeld_moment_muB": 0.0}, "RPBE": {"guest_Hirshfeld_moment_muB": 0.0}}], "at_the_interface": [{"form": "in place of Cu, 0.9 Å from the plane", "such_places_per_nm2": 4.17, "r²SCAN": {"site_without_the_guest": {"neighbours": "2 C at a mean 2.37 Å, 9 Cu at a mean 2.54 Å and 3 Si at a mean 3.01 Å", "Voronoi_volume_A3": 11.4}, "guest_off_that_site_A": 0.39, "guest_to_neighbours_A": {"C": [2.21, 2.25, 2.42], "Cu": [2.52, 2.55, 2.58, 2.64, 2.66, 2.68, 2.73, 2.75, 2.75], "Si": [2.73, 2.88, 2.9]}, "guest_Voronoi_volume_A3": 11.5, "largest_move_of_the_host_A": 0.29, "guest_Bader_charge_e": 1.12, "guest_Hirshfeld_moment_muB": 0.21, "segregation_energy_eV": -0.86}, "PBEsol": {"guest_Hirshfeld_moment_muB": 0.0}, "RPBE": {"guest_Hirshfeld_moment_muB": 0.0}}, {"form": "in place of Cu, 0.9 Å from the plane", "such_places_per_nm2": 4.17, "r²SCAN": {"site_without_the_guest": {"neighbours": "2 C at a mean 2.39 Å, 9 Cu at a mean 2.53 Å and 1 Si at a mean 2.51 Å", "Voronoi_volume_A3": 11.3}, "guest_off_that_site_A": 0.32, "guest_to_neighbours_A": {"C": [2.33, 2.35, 2.57], "Si": [2.51], "Cu": [2.51, 2.53, 2.56, 2.59, 2.59, 2.62, 2.64, 2.64, 2.66]}, "guest_Voronoi_volume_A3": 11.5, "largest_move_of_the_host_A": 0.28, "guest_Bader_charge_e": 1.0, "guest_Hirshfeld_moment_muB": 0.0, "segregation_energy_eV": -0.67}}, {"form": "in place of Cu, 0.6 Å from the plane", "such_places_per_nm2": 4.17, "r²SCAN": {"site_without_the_guest": {"neighbours": "1 C at a mean 2.04 Å and 9 Cu at a mean 2.53 Å", "Voronoi_volume_A3": 11.3}, "guest_off_that_site_A": 0.68, "guest_to_neighbours_A": {"C": [2.12, 2.35, 2.53], "Cu": [2.5, 2.55, 2.57, 2.61, 2.64, 2.69, 2.72, 2.73, 2.75], "Si": [2.71, 2.84, 3.07]}, "guest_Voronoi_volume_A3": 11.6, "largest_move_of_the_host_A": 0.6, "guest_Bader_charge_e": 1.09, "guest_Hirshfeld_moment_muB": 0.2, "segregation_energy_eV": -0.52}}, {"form": "in place of Cu, 1.0 Å from the plane (the tightest site)", "such_places_per_nm2": 1.39, "r²SCAN": {"site_without_the_guest": {"neighbours": "1 C at a mean 1.98 Å and 9 Cu at a mean 2.53 Å", "Voronoi_volume_A3": 11.2}, "guest_to_neighbours_A": {"C": [1.98], "Cu": [2.57, 2.57, 2.57, 2.58, 2.58, 2.58, 2.59, 2.59, 2.59]}, "guest_Voronoi_volume_A3": 11.8, "largest_move_of_the_host_A": 0.07, "guest_Bader_charge_e": 0.88, "guest_Hirshfeld_moment_muB": 0.0, "segregation_energy_eV": -0.41}}, {"form": "in place of Cu, 0.8 Å from the plane", "such_places_per_nm2": 4.17, "r²SCAN": {"site_without_the_guest": {"neighbours": "1 C at a mean 2.04 Å, 9 Cu at a mean 2.53 Å and 2 Si at a mean 2.98 Å", "Voronoi_volume_A3": 11.3}, "guest_off_that_site_A": 0.6, "guest_to_neighbours_A": {"C": [2.21, 2.44, 2.73], "Cu": [2.5, 2.53, 2.54, 2.57, 2.61, 2.62, 2.63, 2.66, 2.67], "Si": [2.54]}, "guest_Voronoi_volume_A3": 11.6, "largest_move_of_the_host_A": 0.56, "guest_Bader_charge_e": 0.99, "guest_Hirshfeld_moment_muB": 0.0, "segregation_energy_eV": -0.4}}, {"form": "in place of Cu, 3.0 Å from the plane (the roomiest site)", "such_places_per_nm2": 4.17, "r²SCAN": {"site_without_the_guest": {"neighbours": "12 Cu at a mean 2.53 Å", "Voronoi_volume_A3": 11.5}, "guest_to_neighbours_A": {"Cu": [2.54, 2.55, 2.55, 2.55, 2.55, 2.56, 2.57, 2.57, 2.58, 2.58, 2.61, 2.62]}, "guest_Voronoi_volume_A3": 12.0, "largest_move_of_the_host_A": 0.15, "guest_Bader_charge_e": 0.6, "guest_Hirshfeld_moment_muB": 0.0, "segregation_energy_eV": -0.24}}], "lowest_form": {"segregation_energy_eV": {"r²SCAN": -0.86, "PBEsol": -1.0, "RPBE": -0.79}, "agreement": "The methods agree on the sign. In r²SCAN, PBEsol and RPBE the interface binds the guest. They span 0.21 eV, or 21% of the largest."}, "cohesion": {"method": "The cell is parted between its two materials by 13 Å of vacuum, with a dipole correction, and relaxed. The change in the work of separation is the guest's energy on the faces less that in its lowest form at the interface (Rice and Wang's measure), so a positive one strengthens it and a negative one embrittles it. This is ideal brittle parting, with no plasticity, and it matters only as far as the guest gathers there. r²SCAN relaxed 3 of the potential's forms on the faces. The two materials stay joined at the cell's second interface.", "lab_check": "This sort missed its lab check, of the sign of a guest's effect on adhesion. With the guest in the lowest form that counted on either face, r²SCAN (in some cases r²SCAN+rVV10) had the right sign in 12 of 13 cases where it lowers a measured adhesion, and in 6 of 11 where it raises one (3 of 11 before we found values on oxides' faces unsound, and stopped counting them). With the guest kept on the wire's face those were 9 of 13 and 9 of 11. Most of the measurements are loose, and a bare face can be far more reactive than a real one.", "doubts": ["Some of these results are doubtful; see the notes after them."], "with_the_guest_on_the_face_of_the_wire": {"form": "in place of Cu, 1.9 Å beneath the outermost plane of the face of Cu", "r²SCAN": {"site_without_the_guest": {"neighbours": "12 Cu at a mean 2.52 Å", "Voronoi_volume_A3": 11.3}, "guest_to_neighbours_A": {"Cu": [2.53, 2.53, 2.53, 2.56, 2.56, 2.56, 2.57, 2.57, 2.57, 2.62, 2.62, 2.62]}, "guest_Voronoi_volume_A3": 12.0, "largest_move_of_the_host_A": 0.14, "guest_Bader_charge_e": 0.62, "guest_Hirshfeld_moment_muB": 0.0, "change_in_work_function_eV": -0.04, "segregation_energy_eV": -0.16}, "PBEsol": {"guest_Hirshfeld_moment_muB": 0.0}, "RPBE": {"guest_Hirshfeld_moment_muB": 0.0}, "change_in_work_of_separation_eV_per_guest": {"r²SCAN": 0.7, "PBEsol": 0.85, "RPBE": 0.67}, "at_this_coverage": {"r²SCAN": {"J_m2": 0.16, "percent_of_the_clean_work": 5.1}}, "agreement": "The methods agree on the sign. In r²SCAN, PBEsol and RPBE it raises the work of this parting, which isn't the easiest. They span 0.18 eV, or 21% of the largest."}, "with_the_guest_on_the_face_of_the_other_material": {"form": "added, 1.1 Å beyond the outermost plane of the face of SiC", "r²SCAN": {"guest_to_neighbours_A": {"C": [1.92, 1.95, 1.95], "Si": [2.54, 2.54, 2.54]}, "largest_move_of_the_host_A": 0.21, "guest_Bader_charge_e": 1.51, "guest_Hirshfeld_moment_muB": 0.89, "change_in_work_function_eV": -0.15, "segregation_energy_eV": -1.56}, "PBEsol": {"guest_Hirshfeld_moment_muB": 0.78}, "RPBE": {"guest_Hirshfeld_moment_muB": 0.92}, "change_in_work_of_separation_eV_per_guest": {"r²SCAN": -0.7, "PBEsol": -1.37, "RPBE": -0.77}, "at_this_coverage": {"r²SCAN": {"J_m2": -0.16, "percent_of_the_clean_work": -5.1}}, "agreement": "The methods agree on the sign. In r²SCAN, PBEsol and RPBE it lowers the work of separation of the interface. They span 0.67 eV, or 49% of the largest."}, "notes_on_the_results": {"doubts": ["In r²SCAN, PBEsol and RPBE, on the faces, the cell without the guest is magnetic, and the guest can change its moments."]}}, "structure": {"about": "The lowest form at the interface, relaxed in r²SCAN, in Å, from the guest outwards. The interface is normal to z.", "cell": [[8.849, 2.189, 0.0], [-6.32, 6.568, 0.0], [0.0, 0.0, 24.694]], "atoms": "W 0.00 0.00 0.00; C -0.25 1.60 1.50; C -1.05 -1.26 1.53; C 1.81 -0.53 1.52; Cu -1.33 -2.11 -0.38; Cu 2.51 -0.07 -0.40; Cu -1.21 2.25 -0.34; Cu 1.31 -2.27 -0.36; Cu 1.32 2.28 -0.33; Cu -2.65 0.09 -0.35; Si -1.58 0.43 2.18; Cu 0.00 -1.40 -2.35; Cu -1.27 0.75 -2.32; Cu 1.22 0.78 -2.34; Si 1.48 1.17 2.17; Si 0.61 -1.82 2.17; C -3.22 0.90 1.52; Cu 2.53 -1.45 -2.42; Cu -2.58 -1.40 -2.41; Cu -0.03 2.99 -2.41; C 2.70 2.38 1.52; C 1.03 -3.48 1.49; Si -0.66 3.35 2.12; Si -2.36 -2.50 2.13; Si 3.55 -1.04 2.10; C -1.50 0.41 4.06; Cu -3.81 2.16 -0.34; C 1.45 1.14 4.05; C 0.62 -1.79 4.06; Cu 3.85 -2.25 -0.40; Cu -1.28 -3.56 -2.43; Cu 3.73 0.77 -2.43; Cu 1.25 -3.62 -2.44; Cu -2.55 2.92 -2.42; Cu 2.48 2.99 -2.43; Cu -3.86 0.76 -2.43; Cu 1.20 -0.66 -4.45; Si 0.19 -0.08 4.68; Cu -1.32 -0.67 -4.45; Cu -0.07 1.52 -4.45; Si -3.61 2.60 2.15; Si -4.47 -0.32 2.14; Cu 4.98 0.05 -0.41; C 4.81 0.18 1.57; C 3.97 -2.76 1.54; Cu -5.17 0.03 -0.37; C -0.65 3.32 4.03; C -2.33 -2.50 4.03; Cu -0.05 -2.84 -4.48; Cu 2.45 1.53 -4.47; Cu -2.59 1.50 -4.46; C 3.55 -1.05 4.02; Si -1.92 2.12 4.68; Si -2.77 -0.81 4.67; Si 1.03 2.85 4.67; Si -0.65 -3.00 4.68; Si 3.14 0.65 4.67; Si 2.30 -2.27 4.68; Cu 5.03 -1.41 -2.42; Cu 2.47 -2.86 -4.48; Cu 3.73 -0.66 -4.49; Cu -2.59 -2.85 -4.49; Cu 1.19 3.72 -4.48; Cu -3.86 -0.67 -4.48; Cu -1.33 3.71 -4.48; C -3.60 2.59 4.05; C -4.45 -0.32 4.05; Cu -0.09 0.09 -6.52; C 0.20 -0.09 6.56; Cu -6.30 2.29 -0.36; Cu 6.40 -2.09 -0.39; Si -4.87 1.38 4.68; Cu 1.17 -2.10 -6.53; Cu 2.43 0.09 -6.53; Cu -5.13 1.52 -4.50; Cu -1.36 -2.10 -6.53; Cu 1.15 2.28 -6.52; Cu -1.37 2.26 -6.52; Cu -2.62 0.07 -6.54; Si -6.55 1.88 2.14; C -1.91 2.11 6.56; C -2.75 -0.81 6.56; Si 5.24 -1.54 4.65; C 1.04 2.83 6.56; C -0.65 -3.01 6.57; C 3.15 0.64 6.56; C 2.30 -2.27 6.57; Si -0.22 1.62 7.19; C 6.93 -2.01 1.55; Si -1.07 -1.31 7.20; Si 1.88 -0.57 7.20; Cu 3.70 -2.11 -6.54; Si -3.17 0.89 7.19; C -6.55 1.87 4.05; Cu -3.89 2.27 -6.54; Si 2.73 2.35 7.19; Si 1.04 -3.49 7.20; Cu 4.96 0.08 -6.55; C -4.85 1.38 6.57; Cu -5.16 0.08 -6.54; C 5.25 -1.54 6.55; Si 4.83 0.16 7.18; Si 3.99 -2.76 7.19; Cu -0.13 -1.35 -8.58; Cu 1.13 0.85 -8.58; Cu -1.39 0.83 -8.59; Cu 2.40 -1.34 -8.59; Cu -0.15 3.02 -8.58; Cu -2.66 -1.36 -8.62; C -0.21 1.61 9.08; C -1.06 -1.32 9.08; Cu 6.21 -2.10 -6.54; C 1.88 -0.57 9.09; Cu 1.13 -3.54 -8.58; Cu -1.41 -3.54 -8.59; Cu 3.66 0.84 -8.62; Cu 2.39 3.03 -8.59; Cu -6.43 2.28 -6.54; Cu -3.92 0.82 -8.60; Cu -2.67 3.02 -8.59; C -3.15 0.89 9.09; C 2.75 2.34 9.08; C 1.05 -3.50 9.09; Si -1.46 0.39 9.76; Si 0.62 -1.80 9.75; Si 1.48 1.14 9.76; Cu 4.91 -1.35 -8.62; Si 6.94 -2.04 7.19; C 4.85 0.15 9.08; C 4.00 -2.76 9.08; Si -0.64 3.31 9.76; Si -2.32 -2.55 9.73; Si 3.57 -1.05 9.73; Si -4.40 -0.33 9.73; Si -3.58 2.59 9.75; Cu 1.09 -0.58 -10.64; Cu -0.17 1.59 -10.64; Cu -1.43 -0.62 -10.66; Cu -0.18 -2.80 -10.63; Cu 2.36 1.60 -10.66; Cu -2.68 1.58 -10.64; Cu 2.35 -2.78 -10.63; Cu 3.62 -0.58 -10.70; Cu 1.07 3.77 -10.63; Cu -2.72 -2.80 -10.70; Cu -3.95 -0.61 -10.70; C 6.95 -2.05 9.09; Si -6.53 1.85 9.75; Cu -5.22 1.59 -10.63; Cu -0.25 0.14 11.95; Cu 4.87 -2.79 -10.66; Cu 2.29 0.17 11.91; Cu 1.08 2.31 11.95; Cu -2.71 0.16 11.91; Cu -1.50 -2.10 11.95; Cu 1.00 -2.03 12.05; Cu -1.46 2.37 11.95; Cu 3.54 -1.99 11.95; Cu 4.85 0.15 11.78; Cu -3.97 2.38 12.05; Cu -5.21 0.16 11.95; Cu 6.11 -2.07 11.91; Cu -6.51 2.29 12.05"}, "run_times": ["relaxations with the learned potential PET-MAD, which propose the guest's sites, 3 runs (108 to 163 atoms): 102 to 275 s each on 16 vCPUs (AMD EPYC, Intel Xeon).", "r²SCAN relaxation, 8 runs (108 to 163 atoms): 95 to 442 s each on 8 vCPUs (AMD EPYC, AMD EPYC 9755, Intel Xeon 6975P-C).", "r²SCAN single point, with a search for lower electronic states, in the DFT code, 2 runs (108 to 163 atoms): 354 to 511 s each on 16 vCPUs (AMD EPYC).", "r²SCAN single point, with a search for lower electronic states, in the DFT code (108 atoms): 29 s on one H200.", "PBEsol stresses of the perfect crystal, for its lattice, in the DFT code (1 atoms): 4 s on 16 vCPUs (AMD EPYC).", "PBEsol single point, with a search for lower electronic states, in the DFT code, 2 runs (108 atoms): 428 to 881 s each on 8 vCPUs (AMD EPYC, Intel Xeon).", "RPBE stresses of the perfect crystal, for its lattice, in the DFT code (1 atoms): 5 s on 16 vCPUs (AMD EPYC).", "RPBE single point, with a search for lower electronic states, in the DFT code, 2 runs (108 atoms): 426 to 1,948 s each on 8 vCPUs (AMD EPYC, Intel Xeon).", "r²SCAN relaxation, 8 runs (163 atoms): 351 to 1,283 s each on 16 vCPUs (AMD EPYC, AMD EPYC 9755, Intel Xeon, Intel Xeon 6975P-C).", "r²SCAN single point, with a search for lower electronic states, in the DFT code, 11 runs (163 to 164 atoms): 32 to 149 s each on one H100.", "PBEsol single point, with a search for lower electronic states, in the DFT code, 4 runs (163 to 164 atoms): 28 to 92 s each on one H100.", "PBEsol single point, with a search for lower electronic states, in the DFT code (163 atoms): 325 s on 16 vCPUs (AMD EPYC).", "RPBE single point, with a search for lower electronic states, in the DFT code, 4 runs (163 to 164 atoms): 33 to 106 s each on one H100.", "RPBE single point, with a search for lower electronic states, in the DFT code (163 atoms): 305 s on 16 vCPUs (AMD EPYC).", "r²SCAN relaxation, 6 runs (163 to 164 atoms): 23 to 80 s each on one H100.", "r²SCAN single point, with a search for lower electronic states, in the DFT code (163 atoms): 907 s on 32 vCPUs (AMD EPYC).", "PBEsol single point, with a search for lower electronic states, in the DFT code (163 atoms): 61 s on one H200.", "RPBE single point, with a search for lower electronic states, in the DFT code (163 atoms): 63 s on one H200."]}